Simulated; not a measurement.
{"formula": "YbPdAuSi2", "space_group": "I-4m2", "property": "orbital make-up of the electronic states", "method": {"name": "r²SCAN, with Löwdin's projections of the states", "program": "our DFT code", "known_error": "In our tests on 61 crystals, our DFT code and VASP agreed within 0.05 eV on a centre and 1 point on a share nine times in ten, but another choice of orbitals often changes a share by 10 to 60% of itself, and typically moves a centre by 0.1 eV, or by 0.3 for an early metal's d and 0.7 for a metal's p."}, "notes": ["Our DFT code projects the states on free atoms' orbitals, made orthogonal by Löwdin's method, and our own script averages over energy, so counts and shares are approximate.", "A shell's centre is the mean energy of the middle 80% of its filled states, over all its element's atoms, and its marks are the means around their 10% and 90% points. Its count includes its share of the bonds, so a formally empty shell has one too.", "Energies are from the Fermi level, and states are counted down to −12 eV, or −17 for Yb 5d and Si 3p. A shell may have gaps between its marks, so its centre is a mean and needn't be a level. Weight in a distant band can pull a mark far out, and the centre too.", "Densities of states are of both spins, and are converged to about 5%, except beside narrow peaks and in dips. Those at the Fermi level are averaged over about 0.1 eV, so beside a steep edge they take in its tail.", "The rest of the states lies in shells that aren't named, such as most elements' outer s, or in no orbital, as between the atoms. Most metals' empty p shells aren't projected on, so their neighbours' counts and shares take in part of that weight.", "The d shell of Yb is wide enough to take in part of the neighbours' states, so its weight in the filled states and at the Fermi level can be too high.", "These states are calculated without spin–orbit coupling, which would split Au 5d and Yb 4f.", "The remaining notes are on the crystal's structure and ground state.", "r²SCAN binds trivalent Yb too weakly, by about 0.6 eV for each Yb atom beyond its usual error, and divalent YbCl₂ by 0.4, in our tests against measurement. It also puts Yb's filled 4f levels too high, which narrows the gap of a compound of divalent Yb or closes it."], "caution": "The crystal's structure or ground state is in some doubt; see the notes after the results.", "values": {"filled_shells": {"Yb 5d": {"electrons_per_atom": 2.0, "centre_eV": -3.96, "lower_mark_eV": -9.8, "upper_mark_eV": -0.4}, "Yb 4f": {"electrons_per_atom": 13.7, "centre_eV": -0.33, "lower_mark_eV": -0.4, "upper_mark_eV": -0.2}, "Pd 4d": {"electrons_per_atom": 9.3, "centre_eV": -3.65, "lower_mark_eV": -5.5, "upper_mark_eV": -1.6}, "Au 5d": {"electrons_per_atom": 9.5, "centre_eV": -5.78, "lower_mark_eV": -7.1, "upper_mark_eV": -3.4}, "Si 3p": {"electrons_per_atom": 3.0, "centre_eV": -3.82, "lower_mark_eV": -7.3, "upper_mark_eV": -0.7}}, "states_at_the_fermi_level_per_eV_per_atom": 0.6, "mean_states_per_eV_per_atom_in_ranges_from_the_fermi_level": {"−1.5 to 0 eV": 2.31, "−0.3 to 0 eV": 3.27, "0 to 0.3 eV": 0.44, "0 to 1.5 eV": 0.3}, "shares_at_the_fermi_level_percent": {"Yb 4f": 42, "Si 3p": 22, "Yb 5d": 14, "Pd 4d": 9, "Au 5d": 4, "the rest": 9}, "states_at_the_fermi_level_per_eV_per_atom_of_its_element": {"Yb 5d": 0.41, "Yb 4f": 1.27, "Pd 4d": 0.27, "Au 5d": 0.13, "Si 3p": 0.33}}, "structure": {"cell": {"a": 4.205, "c": 9.985}, "sites": [["Yb", "2a", 0, 0, 0], ["Pd", "2c", 0, 0.5, 0.25], ["Au", "2d", 0, 0.5, 0.75], ["Si", "4e", 0, 0, 0.3849]], "relaxed_in": "r²SCAN", "starting_structure": "a calculated one from the Open Quantum Materials Database"}, "ground_state": {"method": "r²SCAN", "program": "our DFT code", "energy_above_hull_meV_per_atom": 0, "magnetic_order": "none"}, "notes_on_the_results": {"notes": ["Within 1.5 eV of the Fermi level the density of states, per eV and atom and averaged over about 0.1 eV, is highest (11.36) at −0.35 eV. It stays above half of that from −0.42 to −0.23 eV. Within 1.5 eV of the Fermi level it is lowest (0.18) at the upper end of that range.", "The remaining notes are on the crystal's structure and ground state.", "Spin–orbit coupling takes the ground state's density of states at the Fermi level from 0.60 to 1.11 per eV per atom. So large a change may come from a sharp peak, and is then unreliable."]}, "run_times": {"this_property": ["Our DFT code, r²SCAN single point with density of states (5 atoms, 9×9×9 k-mesh, 17×17×17 k-mesh for the density of states): 1.9 min on 4 vCPUs (Intel Xeon)."]}}